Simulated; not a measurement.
{"formula": "Cu2MoS4", "space_group": "P-42m", "property": "point defect", "of": {"defect": "S on Mo's site"}, "method": {"name": "r²SCAN+rVV10 supercell at one k-point, searched from several starting structures in PBEsol, corrected for its size, and set against HSE06's band edges", "program": "VASP 6.6.1, with our DFT code for the band edges and the permittivity, and pydefect 0.10.1 for the correction"}, "notes": ["Charges from +2 to −2 were calculated, in a supercell of 56 atoms whose images lie 10.7 Å apart. There, at one mean-value k-point, away from Γ, VASP relaxed 19 defect structures with PBEsol, and then, with r²SCAN+rVV10, the best at each charge that the defect held. A relaxation stops, often at its first step in the second functional, once it is predicted to gain under 4 meV more in the first or 8 meV in the second, and that gain is counted. One that runs out of steps may have up to 50 meV left. The size correction (after Kumagai and Oba) uses a static permittivity of 5.0 to 7.7 by axis.", "An electron that might trap itself beside it wasn't sought. Only the nearest neighbours are listed, so longer bonds may be left out.", "The remaining notes are on the crystal's structure and ground state.", "r²SCAN+rVV10 puts Cu's and Ag's filled d levels too high, so such a compound's gap is typically 0.6 to 1.1 eV too narrow, and can close."], "caution": "Some of these results are doubtful; see the notes after them.", "structure": {"cell": {"a": 5.36, "c": 5.166}, "sites": [["Cu", "2e", 0.5, 0, 0], ["Mo", "1a", 0, 0, 0], ["S", "4n", 0.2404, 0.2404, 0.2494]], "relaxed_in": "r²SCAN+rVV10", "starting_structure": "a calculated one from the Alexandria database"}, "values": {"stable_charges": null, "transition_levels": null, "formation_energy_with_fermi_level_at_valence_band_top_eV": null, "formation_energy_with_fermi_level_in_mid_gap_eV": null}, "ground_state": {"method": "r²SCAN+rVV10", "program": "our DFT code", "energy_above_hull_meV_per_atom": 75, "magnetic_order": "none"}, "notes_on_the_results": {"notes": ["The band edges are HSE06's, by our DFT code, 1.8 eV apart. Aligned by the mean electrostatic potential, HSE06's valence-band top lies 0.49 eV below r²SCAN+rVV10's, and its conduction-band bottom 0.18 eV above r²SCAN+rVV10's, whose gap is 1.16 eV with the supercell's settings. Unless it is said below, a deep level stays put while those edges move, so its depth changes by that edge's shift.", "The defect's levels aren't settled, since the search for a trapped hole found only one that has at most a quarter of its orbital on any one atom, and whose depth this method can't give.", "What follows is what came out all the same, and none of it is settled. As the Fermi level rises through the gap, the defect's charge goes from +1 to 0. (+1/0) lies 0.32 eV above the valence-band top and 1.51 eV below the conduction-band bottom.", "At a charge of 0, it has 3 S at 2.07 to 2.18 Å and 2 Cu at 2.69 Å, where Mo had 4 S at 2.23 Å and 4 Cu at 2.68 Å (of which 2 Cu are now 3.44 Å away and 1 S is now 3.24 Å away), and lies 1.3 Å off the site, and one S atom has moved 1.2 Å towards the defect's site, and two S have formed a bond of 2.02 Å. At a charge of +1, with one unpaired electron and 50% of the atoms' spin on three Cu and two S, it has 3 S at 2.05 to 2.27 Å and 2 Cu at 2.70 Å, where Mo had 4 S at 2.23 Å and 4 Cu at 2.68 Å (of which 2 Cu are now 3.47 Å away and 1 S is now 3.25 Å away), and lies 1.4 Å off the site, and one S atom has moved 1.2 Å towards the defect's site, and two S have formed a bond of 1.98 Å.", "Formation energy, not settled: 1.28 eV with the Fermi level in mid-gap (0.96 eV at the valence-band top and 1.28 eV at the conduction-band bottom), under the conditions of growth that favour the defect most, with chemical potentials, counted from the elements at 0 K, of −0.06 eV for S and −2.85 eV for Mo, in equilibrium with solid MoS₂ from the Materials Project, solid CuS from our own calculations and solid CuS₂ from the Materials Project. Under the conditions that favour it least, it costs 1.05 eV more. These energies put the crystal 75 meV per atom above its competing phases of other formulas, so it is taken as level with them, which narrows the chemical potentials' range or fixes them.", "At a charge of +1 the defect can capture an electron from the conduction-band bottom, which frees 1.51 eV. Its luminescence isn't settled, since its levels aren't, so these numbers are only for information. The atoms then move, by 1.3 amu^½ Å in mass-weighted distance, and give 0.07 eV to phonons, so the emission peaks at 1.44 eV. They relax too little within the cell for the phonons' energy to be told from noise, but by a classical estimate the band is 0.14 eV wide at half its height at 300 K. As it came, that energy is 34 meV, for a Huang–Rhys factor of 2.1, which is only for information. The two states' parabolas cross 7.1 eV up, which is the classical barrier to capture without light. Any error in HSE06's gap passes into these energies.", "These further numbers aren't settled. At a charge of +1 the search for a trapped hole found one that is bound by 0.21 eV, but only 16% of it lies on its leading atom. The distortion that traps the hole costs 0.11 eV, so that its light would peak at 1.51 eV.", "The remaining notes are on the crystal's structure and ground state.", "Another structure of this formula, one built by analogy with a form of Cu₂WS₄, in space group I-42m, lies 7 meV per atom below the crystal."], "on_the_method": {"known_error": "This sort of defect wasn't checked systematically, but donors' levels deeper than 0.1 eV were 0.4 eV from measured ones on average, and anion vacancies' 0.6 eV; formation energies were 0.5 eV off for Schottky and Frenkel pairs, nearly all in halides, and a like calculation of neutral oxygen vacancies was 0.8 eV off."}}, "run_times": {"this_property": ["Our DFT code, r²SCAN single point, 2 runs (7 atoms): 6 s (54 k-points) and 12 s (250 k-points) on 4 vCPUs (AMD EPYC).", "Our DFT code, r²SCAN single point with band energies, 2 runs (7 atoms, 54 k-points): 8 s (bands at 62 k-points) and 10 s (bands at 24 k-points) on 4 vCPUs (AMD EPYC).", "Our DFT code, HSE06 single point with band energies (7 atoms, 108 k-points, bands at 7 k-points): 61 s on 16 vCPUs (AMD EPYC).", "Our DFT code, r²SCAN single point with band energies (7 atoms, 128 k-points, bands at 4 k-points): 7 s on 4 vCPUs (Intel Xeon).", "Our DFT code, r²SCAN DFPT Γ-point phonons, permittivity and Born charges with their ground state (7 atoms, 96 k-points, further k-points of its own for the field's response): 15 s on 16 vCPUs (AMD EPYC).", "pydefect, finite-size charge corrections, 27 runs: 2 to 4 s each on 4 vCPUs (AMD EPYC), summing to 66 s.", "Its runs, timed or not, include those on the perfect crystal, and any on an element, but not those behind its hull of competing phases."]}}